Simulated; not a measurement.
{"conductor": "NiAl (CsCl type)", "boundary": "Σ19 (532)[-111] symmetric tilt boundary", "disorientation_deg": 46.8, "series": ["The resistance of grain boundaries in NiAl (CsCl type): symmetric tilt about [-111]", "The resistance of the Σ19 (532)[-111] symmetric tilt boundary in cubic conductors"], "method": "Landauer transmission at zero bias between two semi-infinite perfect crystals, from plane-wave PAW DFT in our DFT code, in r²SCAN, PBEsol and LAK (the meta-GGA of Lebeda, Aschebrock and Kümmel), all on one structure. The junction's potential comes from a slab of 230 atoms, with about 15 Å or more of each crystal, k-points that span 38 Å or more, a Gaussian smearing of 0.1 eV and no search for lower electronic states. The program then solved that slab again with Fermi–Dirac occupations at 300 K, on k-points that it chose for an error of 1% in the resistance (256 inequivalent ones in r²SCAN, where the table of runs counts the first run's). Each crystal's potential comes from a bulk run of its own. The plane waves fade out smoothly around 480 eV in r²SCAN, 360 eV in PBEsol and 570 eV in LAK. The conductance per area, G, is averaged over the electrons' energies at 300 K, with the atoms at rest, and is summed over 514 inequivalent k-points in r²SCAN, which the program refined. With G₁ and G₂ the perfect crystals' ballistic conductances, the specific resistance is 1/G − (1/G₁ + 1/G₂)/2, a formula that takes the arriving electrons' directions to be randomised. 1 fΩ m² is 10⁻¹⁵ Ω m².", "structure_found_by": "The clean boundary is flat, ordered and at 0 K. 1,680 trials on interatomic potentials, ranked by the learned potential PET-MAD, proposed its forms, at the crystal's own composition. r²SCAN relaxed the best in a periodic bicrystal, whose boundaries are about 12 Å apart, and this is the lowest that ended soundly, or the simplest that ties with it. It was then set between two perfect crystals at r²SCAN's lattice, which were held at the offset of that bicrystal's grains, and r²SCAN relaxed the 24 Å between them again, in a slab with about 7 Å or more of each.", "tests": "On 15 ordered grain boundaries in 11 conductors, 25 Å of each crystal in the slab changed the resistance by at most 0.5%. Relaxing a region about 10 Å thicker around each of those boundaries changed its resistance by at most 2%. As a second code, SIESTA with TBtrans repeated 200 of our smaller ordered boundaries in PBEsol, on the same structures and by the same formula. Of those, 95 had a guest, and 183 were drawn at random. It gave no result on 2 more. Our DFT code's whole resistance differed from SIESTA's by a median 1.3%, and by at most 20%.", "lab_check": "We found no usable measurement of the resistance of a boundary or fault in such a compound. On elemental metals' clean boundaries this method missed its lab check, as in earlier studies, since real polycrystals resisted up to several times as much.", "doubts": ["Some of these results are doubtful; see the notes after them."], "results": {"r²SCAN": {"specific_resistance_fOhm_m2": 0.512, "conductance_per_fOhm_m2": 0.6817, "perfect_crystal's_ballistic_conductance_per_fOhm_m2": 1.05, "percent_of_channels_reflected": 34.9, "program's_estimate_of_the_k_sum's_error_in_the_conductance_percent": 0.7}, "PBEsol": {"specific_resistance_fOhm_m2": 0.491, "conductance_per_fOhm_m2": 0.6932, "perfect_crystal's_ballistic_conductance_per_fOhm_m2": 1.05, "percent_of_channels_reflected": 34.0, "program's_estimate_of_the_k_sum's_error_in_the_conductance_percent": 0.8}, "LAK": {"specific_resistance_fOhm_m2": 0.551, "conductance_per_fOhm_m2": 0.663, "perfect_crystal's_ballistic_conductance_per_fOhm_m2": 1.05, "percent_of_channels_reflected": 36.6, "program's_estimate_of_the_k_sum's_error_in_the_conductance_percent": 0.7}}, "range_across_methods_as_percent_of_their_mean": 11.7, "resistivity_that_one_such_boundary_across_a_line_every_10_nm_would_add_uOhm_cm": {"r²SCAN": 5.12, "PBEsol": 4.91, "LAK": 5.51}, "copper_calculated_likewise": {"boundary": "Σ5 (210)[001] symmetric tilt boundary", "specific_resistance_fOhm_m2": {"r²SCAN": 0.142, "PBEsol": 0.14, "LAK": 0.146}, "this_boundary's_over_that": {"r²SCAN": 3.6, "PBEsol": 3.5, "LAK": 3.8}}, "the_boundary": {"about": "In r²SCAN, for the clean boundary in the periodic bicrystal. A bond joins unlike atoms within 3.1 Å. An atom is disturbed if its neighbours lie, as a root mean square, over a tenth of the shortest bond from their places in either grain. The grains are distorted even in their middles, so the bicrystal's two boundaries interact. ", "lattice_constants_A": [2.864, 2.864, 2.864], "energy_J_m2": 1.061, "excess_volume_A3_per_A2": 0.21, "repeat's_area_A2": 50.6, "the_boundary's_plane_is": "no mirror or glide plane", "disturbed_atoms_per_nm2": 35.6, "net_bonds_missing_per_nm2": 13.8, "shortest_distances_A": {"bicrystal": {"Al–Al": 2.59, "Al–Ni": 2.33, "Ni–Ni": 2.5}, "bulk": {"Al–Al": 2.86, "Al–Ni": 2.48, "Ni–Ni": 2.86}}}, "its_electrons": {"method": "r²SCAN", "percent_reflected_at_0.15_eV_below_the_Fermi_level_at_it_and_0.15_eV_above": [38, 35, 34], "least_and_most_Bader_charge_e": {"between_the_crystals": {"Al": [1.63, 1.99], "Ni": [-2.37, -1.56]}, "in_the_lower_crystal": {"Al": 1.93, "Ni": -1.94}}}, "structure": {"repeat_in_the_plane_A": [[4.9602, 0.0, 0.0], [1.6534, 10.1922, 0.0]], "lower_crystal": {"fills_the_heights_below_A": 0.062, "vectors_A": [[4.9602, 0.0, 0.0], [1.6534, 10.1922, 0.0], [0.0, -4.0232, 0.4646]], "atoms_A": [["Ni", 2.453, 2.137, 5.869], ["Al", 3.28, 2.405, 8.192]]}, "atoms_between_A": [["Al", 3.282, 9.654, 0.295], ["Ni", 5.761, 9.651, 0.298], ["Al", 3.272, 5.62, 0.747], ["Ni", 5.75, 5.623, 0.75], ["Al", 3.294, 1.605, 1.235], ["Ni", 0.815, 1.603, 1.24], ["Al", 4.924, 7.773, 1.675], ["Ni", 2.445, 7.771, 1.665], ["Al", 4.944, 3.744, 2.158], ["Ni", 2.465, 3.751, 2.157], ["Al", 1.632, 9.921, 2.62], ["Ni", 4.113, 9.92, 2.624], ["Al", 1.607, 5.89, 3.058], ["Ni", 4.084, 5.89, 3.051], ["Al", 1.669, 1.881, 3.571], ["Ni", 4.157, 1.878, 3.573], ["Al", 3.245, 8.038, 3.982], ["Ni", 5.715, 8.037, 3.983], ["Al", 3.303, 4.012, 4.492], ["Ni", 0.826, 4.016, 4.493], ["Al", 3.301, 0.01, 4.945], ["Ni", 0.828, 0.009, 4.94], ["Al", 4.883, 6.15, 5.356], ["Ni", 2.383, 6.143, 5.36], ["Al", 5.015, 2.155, 5.917], ["Ni", 2.551, 2.16, 5.931], ["Al", 1.57, 8.303, 6.263], ["Ni", 4.036, 8.324, 6.283], ["Ni", 4.163, 4.257, 6.841], ["Al", 1.67, 4.257, 6.858], ["Ni", 4.177, 0.299, 7.265], ["Al", 1.687, 0.322, 7.287], ["Al", 3.208, 6.391, 7.599], ["Ni", 5.653, 6.363, 7.64], ["Al", 3.384, 2.422, 8.309], ["Ni", 0.905, 2.446, 8.345], ["Ni", 2.439, 8.601, 8.489], ["Al", 4.938, 8.615, 8.532], ["Ni", 2.554, 4.516, 9.229], ["Al", 4.989, 4.521, 9.335], ["Al", 4.996, 0.553, 9.634], ["Ni", 2.531, 0.593, 9.692], ["Ni", 4.054, 6.722, 9.758], ["Al", 1.616, 6.678, 9.794], ["Al", 3.313, 8.798, 10.717], ["Al", 1.691, 2.683, 10.72], ["Ni", 4.19, 2.648, 10.748], ["Ni", 5.832, 8.761, 10.759], ["Al", 4.984, 6.751, 11.909], ["Ni", 2.514, 6.819, 11.934], ["Ni", 0.865, 0.562, 12.029], ["Al", 3.359, 0.545, 12.033], ["Al", 3.328, 4.516, 12.236], ["Ni", 0.855, 4.46, 12.443], ["Ni", 5.901, 8.624, 13.232], ["Al", 3.383, 8.623, 13.282], ["Ni", 4.263, 2.441, 13.397], ["Al", 1.759, 2.41, 13.46], ["Ni", 4.087, 6.359, 14.049], ["Al", 1.628, 6.385, 14.06], ["Ni", 2.606, 0.341, 14.403], ["Al", 0.096, 0.328, 14.44], ["Ni", 2.562, 4.262, 14.808], ["Al", 5.025, 4.264, 14.845], ["Al", 4.973, 8.311, 15.434], ["Ni", 2.462, 8.309, 15.473], ["Al", 3.419, 2.174, 15.793], ["Ni", 0.942, 2.169, 15.797], ["Ni", 5.759, 6.14, 16.323], ["Al", 3.298, 6.144, 16.332], ["Al", 1.713, 0.022, 16.756], ["Ni", 4.191, 0.023, 16.769], ["Al", 1.722, 4.025, 17.202], ["Ni", 4.208, 4.029, 17.221], ["Ni", 4.11, 8.051, 17.705], ["Al", 1.645, 8.042, 17.733], ["Al", 5.038, 1.89, 18.141], ["Ni", 2.565, 1.893, 18.127], ["Al", 4.983, 5.901, 18.642], ["Ni", 2.502, 5.893, 18.642], ["Al", 4.999, 9.93, 19.083], ["Ni", 2.522, 9.926, 19.092], ["Al", 3.364, 3.758, 19.546], ["Ni", 0.891, 3.761, 19.55], ["Al", 3.329, 7.782, 20.03], ["Ni", 5.805, 7.779, 20.034], ["Al", 1.707, 1.617, 20.466], ["Ni", 4.189, 1.611, 20.463], ["Al", 1.685, 5.639, 20.954], ["Ni", 4.164, 5.64, 20.961], ["Al", 1.689, 9.663, 21.409], ["Ni", 4.17, 9.664, 21.408], ["Al", 4.997, 3.489, 21.868], ["Ni", 2.515, 3.496, 21.867], ["Al", 4.99, 7.52, 22.345], ["Ni", 2.512, 7.52, 22.353], ["Al", 3.343, 1.352, 22.795], ["Ni", 0.862, 1.35, 22.795], ["Al", 3.331, 5.369, 23.271], ["Ni", 5.808, 5.371, 23.265], ["Al", 3.337, 9.401, 23.731], ["Ni", 5.816, 9.398, 23.728]], "upper_crystal": {"fills_the_heights_above_A": 23.961, "vectors_A": [[-4.9602, 0.0, 0.0], [-1.6534, -10.1922, 0.0], [0.0, 4.0232, 0.4646]], "atoms_A": [["Ni", 4.16, 8.055, 17.689], ["Al", 3.334, 7.787, 20.012]]}}, "notes_on_the_results": {"doubts": ["The bicrystal in which it was searched was distorted even in its grains' middles, so thicker grains may have another form."]}, "run_times": ["r²SCAN relaxation between two leads, in our DFT code (162 atoms): 17 s on one H200.", "r²SCAN transmission in our DFT code (230 atoms): 2,203 s on one H200.", "PBEsol transmission in our DFT code (230 atoms): 732 s on one H200.", "LAK transmission in our DFT code (230 atoms): 3,233 s on one H200."]}